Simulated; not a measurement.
{"formula": "LaGaTiO5", "space_group": "C2/c", "property": "surface energy and band edges", "of": {"face": "(1 1 0)", "termination": "O, with LaGaO at 0.23 Å beneath it as cut"}, "method": {"name": "r²SCAN on a slab, with HSE06 for the band edges that are marked so", "program": "dft", "known_error": "In our tests on ten faces, ionisation energies were on average 0.4 eV off in HSE06 and 0.8 in r²SCAN, and up to 1.1 and 1.7 too low (MgO), and seven faces' affinities 0.3 and 0.4 eV off on average, and up to 0.9 and 1.2; the surface energy is untested."}, "notes": ["The band edges are the crystal's own, and leave out the face's states in the gap.", "The cut breaks 15.1 La–O (2.48 to 3.25 Å) and 5.0 Ga–O (1.84 Å) bonds per nm², for the two new faces together.", "The slab is bare and stoichiometric. A learned potential (PET-OMat) chose its cut and starting positions, from which r²SCAN relaxed it, with its middle held. A reconstruction may have been missed.", "The remaining notes are on the crystal's structure and ground state.", "In a wide-gap oxide of Ti, V, Nb, Ta, Mo or W, the gap in r²SCAN is typically 0 to 15% below the measured edge of absorption, by our tests."], "caution": "Some of these results are doubtful; see the notes after them.", "structure": {"cell": {"a": 6.709, "b": 9.115, "c": 7.216, "beta": 112.3}, "sites": [["La", "4e", 0, 0.3304, 0.25], ["Ga", "4e", 0, 0.6842, 0.25], ["Ti", "4a", 0, 0, 0], ["O", "4e", 0, 0.0655, 0.25], ["O", "8f", 0.1034, 0.2029, 0.5965], ["O", "8f", 0.1937, 0.4435, 0.9256]], "relaxed_in": "r²SCAN", "starting_structure": "a calculated one from the Alexandria database", "slab": {"atoms": 64, "thickness_A": 20.5, "surface_cell": {"a": 5.66, "b": 7.22, "gamma": 103.0}}}, "values": {"surface_energy_J_per_m2": 1.08, "ionisation_energy_eV": 5.83, "electron_affinity_eV": 2.48, "ionisation_energy_hse06_eV": 6.57, "electron_affinity_hse06_eV": 2.02, "gap_at_face_eV": 3.09, "filled_surface_states_above_valence_top_eV": 0.26, "tensile_surface_stress_averaged_over_directions_N_per_m": -0.1, "outer_atoms_move_out_from_slab_middle_A": {"O": -0.08}}, "ground_state": {"method": "r²SCAN", "program": "dft", "energy_above_hull_meV_per_atom": 30, "magnetic_order": "none"}, "notes_on_the_results": {"notes": ["Relaxing forms new Ga–O bonds of 1.93 Å in place of severed ones.", "It moves Ga atoms by up to 1.1 Å, so the values are of a face that has rearranged, and may no longer end as it was cut.", "Another cut of this face gives 1.16 J/m²."]}, "run_times": {"this_property": ["The learned potential PET-OMat, first guess at the structure, which DFT may not use (16 atoms): 8 s on 4 vCPUs (Intel Xeon).", "The learned potential PET-OMat, screening and relaxations of candidate slabs, 3 runs (at most 128 atoms): from 2.1 min (1 face) to 9.9 min (14 faces) on 16 vCPUs, summing to 15 min.", "r²SCAN relaxation in a fixed cell, 8 runs (cell with vacuum): from 23 s (48 atoms, 9 k-points, 8 steps) to 2.1 min (64 atoms, 9 k-points, 8 steps) on 16 vCPUs, summing to 6.5 min.", "r²SCAN single point, 12 runs (cell with vacuum): from 10 s (48 atoms, 6 k-points) to 43 s (96 atoms, 8 k-points) on 16 vCPUs, summing to 4.3 min.", "r²SCAN single point, 3 runs (16 atoms): from 15 s (72 k-points) to 19 s (64 k-points) on 4 vCPUs (Intel Xeon), summing to 52 s.", "r²SCAN single point with band energies, 4 runs (cell with vacuum): from 51 s to 89 s (both of those: 64 atoms, 12 k-points, bands at 29 k-points) on 16 vCPUs, summing to 4.9 min.", "r²SCAN single point with band energies, 2 runs (16 atoms, bands at 1 k-point): 8 s (24 k-points) and 9 s (45 k-points) on 4 vCPUs (Intel Xeon).", "HSE06 single point with band energies (16 atoms, 24 k-points, bands at 3 k-points): 12 s on 16 vCPUs (AMD EPYC).", "HSE06 single point, 4 runs (cell with vacuum): from 57 s (48 atoms, 6 k-points) to 3.2 min (64 atoms, 6 k-points) on 16 vCPUs, summing to 7.5 min.", "Together these used 10 vCPU-hours.", "These runs were for 4 cuts of its faces together."]}}